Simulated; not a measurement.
{"film": "porous organosilicate glass (SiCOH) with two methyl groups to three Si", "gas": "H₂S", "bond": "Si–CH₃", "reaction": "Si–CH₃ + H₂S → Si–SH + CH₄", "method": "Plane-wave PAW DFT in VASP 6.6.1, at Γ, in fixed periodic cells with one molecule and no spin. The learned potential PET-MAD, with D3(BJ), proposed paths from each bond's roomiest sides, chose the bonds that DFT repeats, and chose the optimiser's steps. r²SCAN+rVV10 converged every minimum and saddle on its own forces at 400 eV, and relaxed down both sides of each saddle. Vibrations, and the energies that an outcome or a doubt quotes, are also at those settings. The other energies are single points at those structures, at 600 eV and with harder PAW datasets for most non-metals, in r²SCAN+rVV10, r²SCAN, rev-vdW-DF2 and PBE0-D3(BJ), of which the last three may prefer other structures. The top and the products were also tried as a triplet and with opposed spins, in r²SCAN+rVV10.", "cells": "The film is modelled by 5 periodic cells, with no surface, which were chosen from 12 for a low energy and a wide gap. Each was built from chosen groups, with no dangling bond, by Wooten, Winer and Weaire's bond switching on our own rough springs, at a chosen 1.12 g/cm³ and around a pore about 1 nm wide, so its chemistry is assumed, and a deposited film has more defects. The learned potential PET-MAD-S 1.6 then relaxed each, with or without a brief anneal, and kept whichever of 50 or more local disturbances lowered it, and r²SCAN+rVV10 relaxed it to zero stress. This record uses 3 of them, with their atoms relaxed again in VASP.", "atoms_in_a_cell": {"Si": 27, "C": 18, "O": 45, "H": 54}, "check_against_measurements": "These reactions missed our check against the literature, which is thin, and covers only H₂O and H₂ at Si–O, Ge–O, Si–Si and Si–N. With zero-point energies, r²SCAN+rVV10's lowest energies of reaction were 0.5 to 1.6 eV under four measured enthalpies, in silica, a sodium silicate and amorphous silicon, with one sign right. That mean error of 1.1 eV, or 530% of their size, misses both our first mark of 35% and the looser 0.3 eV that replaced it. Looking afterwards, we found each measured value between our lowest and typical ones, so these quickly made cells' most strained bonds are probably weaker than those that such measurements see. Only two of three measured orders were right, as H₂ came out harder to free from silicon than from its nitride. Two barriers met their mark of 25% on average, which says little: H₂'s release from silicon was 36% too high, and SiO₂'s typical barrier for H₂O matched a value that a model only extrapolates from the growth of cracks.", "known_errors": "In 14 such reactions of small molecules, all four functionals put the top too low against CCSD(T), by 0.16 to 0.23 eV on average (12 to 18%). So their agreement doesn't bound the error, and a rate may be 10³ to 10⁴ times too high at 25 °C, though tunnelling would raise the true one. Their energies of reaction were 0.03 to 0.05 eV off (4 to 8%). At 26 bonds in films, none of them a sulphide or selenide, our second DFT code agreed in r²SCAN+rVV10 to about 0.01 eV (1 to 2%). So did a 2×2×2 mesh, but for In₂O₃ and silicon's Si–Si, where it was 0.05 to 0.08 eV higher (3 to 13%). The search can miss the molecule's lowest pose near a bond, which leaves a barrier too low. The rest is by the learned potential. In a cell twice as wide, tops moved by 0.05 eV on average (3%) and products by 0.08 eV (13%), mostly down. The choice of random bonds leaves a typical value unsure by about 0.2 eV (11% of a top, and 27% of an energy of reaction), and a lowest value depends on these cells' few most strained bonds. In eight cases of silicon's compounds with no metal, a search with twice the effort moved no lowest or median top or energy of reaction by over 0.07 eV (7% of their mean size).", "definitions": "The molecule H–Y splits across one of the film's bonds M–X, to give M–Y and X–H. Here M is Si, X is C, and Y is the molecule's S. Energies over the free gas include the strain of making room in a cell of fixed volume, which a surface would spare, and which can outweigh the bonds' own energies in a dense film or for a large molecule. The molecule reacts alone, inside the film. A second molecule, a surface, a charge or a radical can lower the barrier greatly. Other reactions, as where H goes to an atom that isn't bonded to M, weren't searched, and may be easier or end lower. These products too may lie lower once they have moved further apart. The top is the path's highest saddle, and the barrier counts from the lowest minimum found before it, which is usually the intact molecule near the bond or bound to M. Its way through the film to that minimum isn't included, and may be the slower step. The potential also proposed other forms of the molecule and of the products near the path's two ends, and the ways between those and the path weren't followed. The energy of reaction is that of the products' lowest form found, with the molecule that leaves taken to the gas. Where the film relaxed lower once the gas was taken away, energies count from that. Rates are for one bond, by harmonic transition-state theory, with no tunnelling or back reaction. Only the molecule, M, X and X's own H vibrate, none more softly than 60 cm⁻¹. A prefactor goes with the barrier as given, and so holds the zero-point term. The rate at 1 bar is the rate once there times the chance that a molecule is there, in equilibrium with an ideal gas, and free energies have each gas at 1 bar. The film needn't last at these temperatures.", "search": "The cells have 54 such bonds. The potential searched 24 at random, and 24 more whose tops or products were their cell's lowest in a quicker look at the rest. At the random ones it found a saddle at 24. Those counts aren't DFT's.", "summary_eV": {"the lowest top over the free gas": {"r²SCAN+rVV10": 2.05, "r²SCAN": 2.3, "rev-vdW-DF2": 2.06, "PBE0-D3(BJ)": 2.1}, "the barrier at the bond with the lowest top": {"r²SCAN+rVV10": 2.38, "r²SCAN": 2.45, "rev-vdW-DF2": 2.38, "PBE0-D3(BJ)": 2.47}, "the lowest energy of reaction": {"r²SCAN+rVV10": -0.74, "r²SCAN": -0.69, "rev-vdW-DF2": -0.68, "PBE0-D3(BJ)": -0.74}, "a typical top over the free gas": {"r²SCAN+rVV10": 2.21, "r²SCAN": 2.43, "rev-vdW-DF2": 2.19, "PBE0-D3(BJ)": 2.26, "note": "It's over 3 bonds."}, "a typical barrier": {"r²SCAN+rVV10": 2.56, "r²SCAN": 2.59, "rev-vdW-DF2": 2.52, "PBE0-D3(BJ)": 2.64, "note": "It's over 3 bonds."}, "a typical energy of reaction": {"r²SCAN+rVV10": -0.64, "r²SCAN": -0.61, "rev-vdW-DF2": -0.6, "PBE0-D3(BJ)": -0.64, "note": "It's over 3 bonds."}}, "methods_agree_on": {"the sign of the lowest energy of reaction": true, "the sign of a typical energy of reaction": true, "the order of the bonds' tops": true, "the order of their energies of reaction": true}, "bonds": [{"cell": 1, "atoms_M_and_X": [7, 39], "chosen_for": "being typical", "outcome": "The path has one saddle.", "over_the_free_gas_and_the_bare_film_eV": {"before the top": {"r²SCAN+rVV10": -0.36, "r²SCAN": -0.19, "rev-vdW-DF2": -0.36, "PBE0-D3(BJ)": -0.4}, "top": {"r²SCAN+rVV10": 2.2, "r²SCAN": 2.42, "rev-vdW-DF2": 2.18, "PBE0-D3(BJ)": 2.23}, "products": {"r²SCAN+rVV10": -0.65, "r²SCAN": -0.62, "rev-vdW-DF2": -0.61, "PBE0-D3(BJ)": -0.64}}, "barrier_eV": {"r²SCAN+rVV10": 2.56, "r²SCAN": 2.61, "rev-vdW-DF2": 2.54, "PBE0-D3(BJ)": 2.63}, "r²SCAN+rVV10": {"zero-point_energies_to_add_eV": {"before the top": 0.05, "top": 0.01, "products": 0.07}, "top's_imaginary_wavenumber_with_the_rest_of_the_film_held_per_cm": 637, "bare_film": {"M's_neighbours_Å": "O 1.63, O 1.63, O 1.63, C 1.84", "X's_neighbours_Å": "H 1.09, H 1.09, H 1.09, Si 1.84", "angles_at_X_from_M_degrees": [110, 111, 111], "distances_Å": {"M–X": 1.84}, "Bader_charges": {"M": 3.15, "X": -0.77}, "gap_at_Γ_eV": {"r²SCAN+rVV10": 6.24, "PBE0-D3(BJ)": 7.77}}, "before the top": {"distances_Å": {"M–X": 1.84, "M–Y": 4.75, "Y–H": 1.34, "X–H": 3.52}, "Bader_charges": {"M": 3.15, "X": -0.76, "Y": 0.01, "H": -0.01}, "Y's_neighbours_Å": "H 1.34, H 1.35", "gap_at_Γ_eV": {"r²SCAN+rVV10": 5.2, "PBE0-D3(BJ)": 6.63}}, "top": {"distances_Å": {"M–X": 2.15, "M–Y": 2.57, "Y–H": 1.82, "X–H": 1.27}, "Bader_charges": {"M": 3.14, "X": -0.59, "Y": -0.5, "H": 0.14}, "gap_at_Γ_eV": {"r²SCAN+rVV10": 4.34, "PBE0-D3(BJ)": 5.68}}, "products": {"distances_Å": {"M–Y": 2.12}, "Bader_charges": {"M": 3.13, "Y": -0.66}, "Y's_neighbours_Å": "H 1.34, Si 2.12", "gap_at_Γ_eV": {"r²SCAN+rVV10": 5.21, "PBE0-D3(BJ)": 6.58}}, "atoms_about_M_at_the_top_Å": "Si(M) 0.00 0.00 0.00; O 0.49 1.44 -0.55; O -0.56 -0.18 1.51; O 1.45 -0.80 0.15; H(H) -1.27 -0.51 -1.13; C(X) -0.43 -1.32 -1.63; H 0.48 -1.01 -2.16; S(Y) -2.42 0.73 -0.46; H -0.31 -2.29 -1.15; H -2.08 1.53 -1.49; H -1.22 -1.42 -2.38; H -2.00 3.01 1.09", "rates": {"25 °C": {"log10_prefactor_per_s": 12.1, "log10_rate_once_there_per_s": -31.2, "log10_rate_at_1_bar_per_s": -32.6, "its_range_over_the_methods": [-36.2, -32.2], "free_energy_of_reaction_eV": -0.53}, "400 °C": {"log10_prefactor_per_s": 11.6, "log10_rate_once_there_per_s": -7.6, "log10_rate_at_1_bar_per_s": -11.7, "its_range_over_the_methods": [-13.3, -11.5], "free_energy_of_reaction_eV": -0.48}, "900 °C": {"log10_prefactor_per_s": 11.4, "log10_rate_once_there_per_s": 0.4, "log10_rate_at_1_bar_per_s": -4.3, "its_range_over_the_methods": [-5.3, -4.2], "free_energy_of_reaction_eV": -0.4}}}}, {"cell": 1, "atoms_M_and_X": [10, 41], "chosen_for": "low products", "outcome": "The path has one saddle.", "over_the_free_gas_and_the_bare_film_eV": {"before the top": {"r²SCAN+rVV10": -0.36, "r²SCAN": -0.17, "rev-vdW-DF2": -0.31, "PBE0-D3(BJ)": -0.39}, "top": {"r²SCAN+rVV10": 2.52, "r²SCAN": 2.78, "rev-vdW-DF2": 2.53, "PBE0-D3(BJ)": 2.62}, "products": {"r²SCAN+rVV10": -0.74, "r²SCAN": -0.69, "rev-vdW-DF2": -0.68, "PBE0-D3(BJ)": -0.74}}, "barrier_eV": {"r²SCAN+rVV10": 2.88, "r²SCAN": 2.95, "rev-vdW-DF2": 2.84, "PBE0-D3(BJ)": 3.01}, "r²SCAN+rVV10": {"zero-point_energies_to_add_eV": {"before the top": 0.05, "top": 0.0, "products": 0.07}, "top's_imaginary_wavenumber_with_the_rest_of_the_film_held_per_cm": 877, "bare_film": {"M's_neighbours_Å": "O 1.62, O 1.63, O 1.63, C 1.84", "X's_neighbours_Å": "H 1.09, H 1.09, H 1.09, Si 1.84", "angles_at_X_from_M_degrees": [109, 111, 113], "distances_Å": {"M–X": 1.84}, "Bader_charges": {"M": 3.15, "X": -0.76}, "gap_at_Γ_eV": {"r²SCAN+rVV10": 6.24, "PBE0-D3(BJ)": 7.77}}, "before the top": {"distances_Å": {"M–X": 1.84, "M–Y": 4.33, "Y–H": 1.35, "X–H": 3.03}, "Bader_charges": {"M": 3.15, "X": -0.72, "Y": 0.01, "H": -0.01}, "Y's_neighbours_Å": "H 1.34, H 1.35", "gap_at_Γ_eV": {"r²SCAN+rVV10": 5.19, "PBE0-D3(BJ)": 6.6}}, "top": {"distances_Å": {"M–X": 2.24, "M–Y": 2.65, "Y–H": 1.8, "X–H": 1.28}, "Bader_charges": {"M": 3.12, "X": -0.46, "Y": -0.44, "H": 0.07}, "gap_at_Γ_eV": {"r²SCAN+rVV10": 4.34, "PBE0-D3(BJ)": 5.69}}, "products": {"distances_Å": {"M–Y": 2.12}, "Bader_charges": {"M": 3.13, "Y": -0.71}, "Y's_neighbours_Å": "H 1.35, Si 2.12", "gap_at_Γ_eV": {"r²SCAN+rVV10": 5.36, "PBE0-D3(BJ)": 6.72}}, "atoms_about_M_at_the_top_Å": "Si(M) 0.00 0.00 0.00; O -0.63 -0.15 -1.47; O 0.80 1.37 0.35; O -1.29 0.16 1.00; H(H) 1.11 -1.34 0.31; C(X) 0.16 -2.14 0.63; H -0.82 -2.12 1.09; S(Y) 2.38 -0.79 -0.84; H 0.12 -2.68 -0.32; Si 1.10 2.75 -0.47; H 3.07 0.08 -0.09; H 0.84 -2.65 1.31; H 2.60 -0.83 2.21; H 1.97 -1.29 -3.70; H 1.11 -4.74 -0.51", "rates": {"25 °C": {"log10_prefactor_per_s": 12.9, "log10_rate_once_there_per_s": -35.8, "log10_rate_at_1_bar_per_s": -37.6, "its_range_over_the_methods": [-42.1, -37.6], "free_energy_of_reaction_eV": -0.6}, "400 °C": {"log10_prefactor_per_s": 12.4, "log10_rate_once_there_per_s": -9.2, "log10_rate_at_1_bar_per_s": -13.7, "its_range_over_the_methods": [-15.7, -13.7], "free_energy_of_reaction_eV": -0.52}, "900 °C": {"log10_prefactor_per_s": 12.3, "log10_rate_once_there_per_s": -0.1, "log10_rate_at_1_bar_per_s": -5.3, "its_range_over_the_methods": [-6.4, -5.3], "free_energy_of_reaction_eV": -0.39}}}}, {"cell": 1, "atoms_M_and_X": [20, 44], "chosen_for": "a low top", "outcome": "The path has one saddle. The barrier counts from another minimum of the molecule's, which lies 0.15 eV under the path's start.", "over_the_free_gas_and_the_bare_film_eV": {"before the top": {"r²SCAN+rVV10": -0.4, "r²SCAN": -0.21, "rev-vdW-DF2": -0.39, "PBE0-D3(BJ)": -0.43}, "top": {"r²SCAN+rVV10": 2.07, "r²SCAN": 2.3, "rev-vdW-DF2": 2.05, "PBE0-D3(BJ)": 2.13}, "products": {"r²SCAN+rVV10": -0.7, "r²SCAN": -0.66, "rev-vdW-DF2": -0.66, "PBE0-D3(BJ)": -0.69}}, "barrier_eV": {"r²SCAN+rVV10": 2.47, "r²SCAN": 2.51, "rev-vdW-DF2": 2.44, "PBE0-D3(BJ)": 2.56}, "r²SCAN+rVV10": {"zero-point_energies_to_add_eV": {"before the top": 0.05, "top": 0.01, "products": 0.07}, "top's_imaginary_wavenumber_with_the_rest_of_the_film_held_per_cm": 603, "bare_film": {"M's_neighbours_Å": "O 1.62, O 1.63, O 1.63, C 1.84", "X's_neighbours_Å": "H 1.09, H 1.10, H 1.10, Si 1.84", "angles_at_X_from_M_degrees": [111, 111, 111], "distances_Å": {"M–X": 1.84}, "Bader_charges": {"M": 3.16, "X": -0.73}, "gap_at_Γ_eV": {"r²SCAN+rVV10": 6.24, "PBE0-D3(BJ)": 7.77}}, "before the top": {"distances_Å": {"M–X": 1.84, "M–Y": 4.16, "Y–H": 1.34, "X–H": 5.64}, "Bader_charges": {"M": 3.16, "X": -0.7, "Y": 0.02, "H": -0.02}, "Y's_neighbours_Å": "H 1.34, H 1.34", "gap_at_Γ_eV": {"r²SCAN+rVV10": 4.95, "PBE0-D3(BJ)": 6.34}}, "top": {"distances_Å": {"M–X": 2.18, "M–Y": 2.61, "Y–H": 1.85, "X–H": 1.27}, "Bader_charges": {"M": 3.14, "X": -0.53, "Y": -0.48, "H": 0.14}, "gap_at_Γ_eV": {"r²SCAN+rVV10": 4.28, "PBE0-D3(BJ)": 5.6}}, "products": {"distances_Å": {"M–Y": 2.13}, "Bader_charges": {"M": 3.14, "Y": -0.69}, "Y's_neighbours_Å": "H 1.35, Si 2.13", "gap_at_Γ_eV": {"r²SCAN+rVV10": 5.2, "PBE0-D3(BJ)": 6.56}}, "atoms_about_M_at_the_top_Å": "Si(M) 0.00 0.00 0.00; O -1.29 0.87 0.36; O 1.11 0.49 -1.08; O 0.89 0.10 1.39; H(H) -0.66 -1.55 -0.60; C(X) -0.15 -2.13 0.41; H 0.92 -2.29 0.49; H -0.64 -2.02 1.38; S(Y) -1.38 -0.73 -2.09; H -0.32 -1.18 -2.79; H -0.59 -3.02 -0.08; H -4.04 -0.04 -0.92", "rates": {"25 °C": {"log10_prefactor_per_s": 12.1, "log10_rate_once_there_per_s": -29.5, "log10_rate_at_1_bar_per_s": -30.4, "its_range_over_the_methods": [-34.2, -30.1], "free_energy_of_reaction_eV": -0.58}, "400 °C": {"log10_prefactor_per_s": 11.6, "log10_rate_once_there_per_s": -6.8, "log10_rate_at_1_bar_per_s": -10.7, "its_range_over_the_methods": [-12.4, -10.5], "free_energy_of_reaction_eV": -0.52}, "900 °C": {"log10_prefactor_per_s": 11.5, "log10_rate_once_there_per_s": 0.9, "log10_rate_at_1_bar_per_s": -3.7, "its_range_over_the_methods": [-4.7, -3.7], "free_energy_of_reaction_eV": -0.42}}}}, {"cell": 1, "atoms_M_and_X": [21, 29], "chosen_for": "being typical", "outcome": "The path has one saddle. The barrier counts from another minimum of the molecule's, which lies 0.02 eV under the path's start.", "over_the_free_gas_and_the_bare_film_eV": {"before the top": {"r²SCAN+rVV10": -0.34, "r²SCAN": -0.14, "rev-vdW-DF2": -0.3, "PBE0-D3(BJ)": -0.36}, "top": {"r²SCAN+rVV10": 2.22, "r²SCAN": 2.45, "rev-vdW-DF2": 2.21, "PBE0-D3(BJ)": 2.29}, "products": {"r²SCAN+rVV10": -0.61, "r²SCAN": -0.6, "rev-vdW-DF2": -0.58, "PBE0-D3(BJ)": -0.62}}, "barrier_eV": {"r²SCAN+rVV10": 2.57, "r²SCAN": 2.59, "rev-vdW-DF2": 2.51, "PBE0-D3(BJ)": 2.65}, "r²SCAN+rVV10": {"zero-point_energies_to_add_eV": {"before the top": 0.05, "top": 0.0, "products": 0.07}, "top's_imaginary_wavenumber_with_the_rest_of_the_film_held_per_cm": 752, "bare_film": {"M's_neighbours_Å": "O 1.62, O 1.62, O 1.64, C 1.84", "X's_neighbours_Å": "H 1.09, H 1.09, H 1.09, Si 1.84", "angles_at_X_from_M_degrees": [111, 111, 111], "distances_Å": {"M–X": 1.84}, "Bader_charges": {"M": 3.16, "X": -0.76}, "gap_at_Γ_eV": {"r²SCAN+rVV10": 6.24, "PBE0-D3(BJ)": 7.77}}, "before the top": {"distances_Å": {"M–X": 1.83, "M–Y": 4.19, "Y–H": 1.34, "X–H": 4.14}, "Bader_charges": {"M": 3.16, "X": -0.78, "Y": 0.0, "H": 0.0}, "Y's_neighbours_Å": "H 1.34, H 1.34", "gap_at_Γ_eV": {"r²SCAN+rVV10": 5.03, "PBE0-D3(BJ)": 6.43}}, "top": {"distances_Å": {"M–X": 2.18, "M–Y": 2.56, "Y–H": 1.8, "X–H": 1.29}, "Bader_charges": {"M": 3.14, "X": -0.54, "Y": -0.45, "H": 0.14}, "gap_at_Γ_eV": {"r²SCAN+rVV10": 4.44, "PBE0-D3(BJ)": 5.75}}, "products": {"distances_Å": {"M–Y": 2.12}, "Bader_charges": {"M": 3.14, "Y": -0.66}, "Y's_neighbours_Å": "H 1.35, Si 2.12", "gap_at_Γ_eV": {"r²SCAN+rVV10": 5.22, "PBE0-D3(BJ)": 6.62}}, "atoms_about_M_at_the_top_Å": "Si(M) 0.00 0.00 0.00; O 0.55 -0.76 -1.32; O -1.24 -0.57 0.88; O 1.24 -0.27 1.04; H(H) -0.32 1.63 -0.62; C(X) 0.56 2.10 0.21; H 0.30 2.14 1.27; H 1.62 1.95 0.05; S(Y) -1.66 1.02 -1.66; Si 0.50 -2.31 -1.83; H -2.53 1.53 -0.77; H 0.26 3.05 -0.25", "rates": {"25 °C": {"log10_prefactor_per_s": 12.7, "log10_rate_once_there_per_s": -30.7, "log10_rate_at_1_bar_per_s": -32.7, "its_range_over_the_methods": [-36.4, -32.5], "free_energy_of_reaction_eV": -0.49}, "400 °C": {"log10_prefactor_per_s": 12.1, "log10_rate_once_there_per_s": -7.2, "log10_rate_at_1_bar_per_s": -11.6, "its_range_over_the_methods": [-13.3, -11.6], "free_energy_of_reaction_eV": -0.42}, "900 °C": {"log10_prefactor_per_s": 11.9, "log10_rate_once_there_per_s": 0.9, "log10_rate_at_1_bar_per_s": -4.2, "its_range_over_the_methods": [-5.2, -4.2], "free_energy_of_reaction_eV": -0.32}}}}, {"cell": 1, "atoms_M_and_X": [26, 45], "chosen_for": "a low top", "outcome": "The path has one saddle.", "over_the_free_gas_and_the_bare_film_eV": {"before the top": {"r²SCAN+rVV10": -0.33, "r²SCAN": -0.16, "rev-vdW-DF2": -0.32, "PBE0-D3(BJ)": -0.36}, "top": {"r²SCAN+rVV10": 2.05, "r²SCAN": 2.3, "rev-vdW-DF2": 2.06, "PBE0-D3(BJ)": 2.1}, "products": {"r²SCAN+rVV10": -0.66, "r²SCAN": -0.63, "rev-vdW-DF2": -0.61, "PBE0-D3(BJ)": -0.67}}, "barrier_eV": {"r²SCAN+rVV10": 2.38, "r²SCAN": 2.45, "rev-vdW-DF2": 2.38, "PBE0-D3(BJ)": 2.47}, "r²SCAN+rVV10": {"zero-point_energies_to_add_eV": {"before the top": 0.05, "top": 0.01, "products": 0.07}, "top's_imaginary_wavenumber_with_the_rest_of_the_film_held_per_cm": 618, "bare_film": {"M's_neighbours_Å": "O 1.62, O 1.62, O 1.63, C 1.84", "X's_neighbours_Å": "H 1.09, H 1.09, H 1.09, Si 1.84", "angles_at_X_from_M_degrees": [111, 111, 112], "distances_Å": {"M–X": 1.84}, "Bader_charges": {"M": 3.16, "X": -0.8}, "gap_at_Γ_eV": {"r²SCAN+rVV10": 6.24, "PBE0-D3(BJ)": 7.77}}, "before the top": {"distances_Å": {"M–X": 1.84, "M–Y": 4.32, "Y–H": 1.35, "X–H": 3.4}, "Bader_charges": {"M": 3.15, "X": -0.75, "Y": 0.05, "H": -0.02}, "Y's_neighbours_Å": "H 1.34, H 1.35", "gap_at_Γ_eV": {"r²SCAN+rVV10": 5.33, "PBE0-D3(BJ)": 6.75}}, "top": {"distances_Å": {"M–X": 2.14, "M–Y": 2.58, "Y–H": 1.85, "X–H": 1.27}, "Bader_charges": {"M": 3.14, "X": -0.57, "Y": -0.49, "H": 0.14}, "gap_at_Γ_eV": {"r²SCAN+rVV10": 4.62, "PBE0-D3(BJ)": 5.95}}, "products": {"distances_Å": {"M–Y": 2.12}, "Bader_charges": {"M": 3.14, "Y": -0.66}, "Y's_neighbours_Å": "H 1.34, Si 2.12", "gap_at_Γ_eV": {"r²SCAN+rVV10": 5.47, "PBE0-D3(BJ)": 6.89}}, "atoms_about_M_at_the_top_Å": "Si(M) 0.00 0.00 0.00; O -0.40 -1.55 -0.14; O -0.21 0.96 1.29; O -1.12 0.65 -1.03; H(H) 1.73 0.12 -0.32; C(X) 1.46 0.87 -1.31; H 1.06 1.87 -1.14; H 1.11 0.44 -2.24; S(Y) 2.11 -0.88 1.20; Si -1.47 1.14 2.30; H 2.31 0.25 1.88; H 2.55 0.95 -1.35; H 2.12 -3.45 -0.34; H 3.55 1.84 0.74", "rates": {"25 °C": {"log10_prefactor_per_s": 11.7, "log10_rate_once_there_per_s": -28.5, "log10_rate_at_1_bar_per_s": -30.2, "its_range_over_the_methods": [-34.4, -30.2], "free_energy_of_reaction_eV": -0.53}, "400 °C": {"log10_prefactor_per_s": 11.2, "log10_rate_once_there_per_s": -6.6, "log10_rate_at_1_bar_per_s": -10.7, "its_range_over_the_methods": [-12.5, -10.7], "free_energy_of_reaction_eV": -0.46}, "900 °C": {"log10_prefactor_per_s": 11.1, "log10_rate_once_there_per_s": 0.8, "log10_rate_at_1_bar_per_s": -3.8, "its_range_over_the_methods": [-4.9, -3.8], "free_energy_of_reaction_eV": -0.36}}}}, {"cell": 3, "atoms_M_and_X": [7, 28], "chosen_for": "being typical", "outcome": "The path has one saddle. The barrier counts from another minimum of the molecule's, which lies 0.07 eV under the path's start.", "over_the_free_gas_and_the_bare_film_eV": {"before the top": {"r²SCAN+rVV10": -0.34, "r²SCAN": -0.15, "rev-vdW-DF2": -0.34, "PBE0-D3(BJ)": -0.36}, "top": {"r²SCAN+rVV10": 2.21, "r²SCAN": 2.44, "rev-vdW-DF2": 2.18, "PBE0-D3(BJ)": 2.27}, "products": {"r²SCAN+rVV10": -0.65, "r²SCAN": -0.63, "rev-vdW-DF2": -0.62, "PBE0-D3(BJ)": -0.65}}, "barrier_eV": {"r²SCAN+rVV10": 2.54, "r²SCAN": 2.58, "rev-vdW-DF2": 2.52, "PBE0-D3(BJ)": 2.63}, "r²SCAN+rVV10": {"zero-point_energies_to_add_eV": {"before the top": 0.04, "top": 0.01, "products": 0.07}, "top's_imaginary_wavenumber_with_the_rest_of_the_film_held_per_cm": 802, "bare_film": {"M's_neighbours_Å": "O 1.62, O 1.62, O 1.64, C 1.84", "X's_neighbours_Å": "H 1.09, H 1.09, H 1.10, Si 1.84", "angles_at_X_from_M_degrees": [111, 111, 111], "distances_Å": {"M–X": 1.84}, "Bader_charges": {"M": 3.15, "X": -0.76}, "gap_at_Γ_eV": {"r²SCAN+rVV10": 6.33, "PBE0-D3(BJ)": 7.82}}, "before the top": {"distances_Å": {"M–X": 1.84, "M–Y": 4.29, "Y–H": 1.35, "X–H": 3.32}, "Bader_charges": {"M": 3.15, "X": -0.77, "Y": 0.03, "H": -0.01}, "Y's_neighbours_Å": "H 1.34, H 1.35", "gap_at_Γ_eV": {"r²SCAN+rVV10": 5.05, "PBE0-D3(BJ)": 6.43}}, "top": {"distances_Å": {"M–X": 2.15, "M–Y": 2.57, "Y–H": 1.81, "X–H": 1.3}, "Bader_charges": {"M": 3.14, "X": -0.53, "Y": -0.47, "H": 0.13}, "gap_at_Γ_eV": {"r²SCAN+rVV10": 4.42, "PBE0-D3(BJ)": 5.71}}, "products": {"distances_Å": {"M–Y": 2.12}, "Bader_charges": {"M": 3.13, "Y": -0.69}, "Y's_neighbours_Å": "H 1.35, Si 2.12", "gap_at_Γ_eV": {"r²SCAN+rVV10": 5.31, "PBE0-D3(BJ)": 6.66}}, "atoms_about_M_at_the_top_Å": "Si(M) 0.00 0.00 0.00; O 0.82 0.67 1.21; O -1.60 -0.18 0.17; O 0.00 1.20 -1.15; H(H) 0.59 -1.61 -0.45; C(X) 1.33 -1.03 -1.34; H 2.05 -0.24 -1.12; S(Y) -0.10 -2.35 1.04; H 0.89 -0.91 -2.33; H 1.89 -1.97 -1.27; H 1.19 -2.60 1.34", "rates": {"25 °C": {"log10_prefactor_per_s": 11.9, "log10_rate_once_there_per_s": -31.0, "log10_rate_at_1_bar_per_s": -32.7, "its_range_over_the_methods": [-36.6, -32.4], "free_energy_of_reaction_eV": -0.52}, "400 °C": {"log10_prefactor_per_s": 11.4, "log10_rate_once_there_per_s": -7.7, "log10_rate_at_1_bar_per_s": -11.8, "its_range_over_the_methods": [-13.5, -11.7], "free_energy_of_reaction_eV": -0.45}, "900 °C": {"log10_prefactor_per_s": 11.2, "log10_rate_once_there_per_s": 0.3, "log10_rate_at_1_bar_per_s": -4.5, "its_range_over_the_methods": [-5.5, -4.4], "free_energy_of_reaction_eV": -0.35}}}}], "run_times": ["r²SCAN+rVV10 relaxation of the film alone, in VASP, 3 runs (144 atoms): 348 to 541 s each on 16 vCPUs (AMD EPYC).", "a search for the reaction's paths with the learned potential PET-MAD and D3(BJ), 3 runs (147 atoms): 3,192 to 4,028 s each on 8 vCPUs (AMD EPYC, Intel Xeon).", "r²SCAN+rVV10 search for the saddle and its two sides, in VASP, with the learned potential PET-MAD choosing the steps, 6 runs (147 atoms): 3,347 to 7,165 s each on 16 vCPUs (AMD EPYC, Intel Xeon).", "r²SCAN+rVV10 relaxation of the products, in VASP, with the learned potential PET-MAD choosing the steps, 12 runs (142 atoms): 375 to 1,305 s each on 16 vCPUs (AMD EPYC, Intel Xeon).", "single points in r²SCAN+rVV10, then rev-vdW-DF2, then r²SCAN, then PBE0-D3(BJ), in VASP, 22 runs (3 to 147 atoms): 166 to 2,490 s each on 16 vCPUs (AMD EPYC, Intel Xeon).", "r²SCAN+rVV10 vibrations of the reacting atoms, by finite differences, in VASP, 24 runs (142 to 147 atoms): 991 to 5,819 s each on 16 vCPUs (AMD EPYC, Intel Xeon).", "r²SCAN+rVV10 single points with no spin, opposed spins and as a triplet, in VASP, 12 runs (142 to 147 atoms): 593 to 2,783 s each on 16 vCPUs (AMD EPYC, Intel Xeon).", "r²SCAN+rVV10 relaxation of the film once the gas is taken out, in VASP, with the learned potential PET-MAD choosing the steps, 6 runs (144 atoms): 347 to 904 s each on 16 vCPUs (AMD EPYC, Intel Xeon).", "r²SCAN+rVV10 relaxation and vibrations of the free gas, in VASP, 2 runs (3 to 5 atoms): 383 to 632 s each on 16 vCPUs (AMD EPYC, Intel Xeon)."]}